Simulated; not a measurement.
{"formula": "FrNi(CO3)2", "space_group": "R-3", "property": "band gap", "method": {"name": "HSE06, without phonons or spin–orbit coupling", "program": "dft", "known_error": "In our tests HSE06 and r²SCAN disagreed on which magnets are half-metals, as on Co₂MnSi and Co₂FeSi, and we have no test of one spin's gap against measurement."}, "notes": ["HSE06 exaggerates a metal's splitting of the spins, and can make a half-metal of one that really has no such gap, or no moments.", "The calculation keeps the crystal's symmetry, so it could miss a gap that needs orbitals or charges to order, or atoms to pair.", "The remaining notes are on the crystal's structure and ground state.", "Nearly all the compounds of Fr from which the hull is built are copies of like elements' compounds, so a missing competing phase is likelier than usual.", "r²SCAN+U can choose the wrong magnetic order, or give one to a crystal that really has none."], "caution": "The crystal's structure or ground state is in some doubt; see the notes after the results.", "values": {"band_gap_eV": 0.0, "gap_of_one_spin_eV": 5.44, "sizes_of_the_largest_moments_within_atomic_spheres_μB": {"Ni": 1.58}}, "structure": {"cell": {"a": 4.808, "c": 21.534}, "sites": [["Fr", "3a", 0, 0, 0], ["Ni", "3b", 0, 0, 0.5], ["C", "6c", 0, 0, 0.2185], ["O", "18f", 0.0402, 0.2837, 0.2205]], "relaxed_in": "r²SCAN+U (U = 2.4 eV on Ni)", "starting_structure": "a guess, made by putting other elements into a known structure and scaling its cell"}, "ground_state": {"method": "r²SCAN+U", "program": "dft", "energy_above_hull_meV_per_atom": 48, "band_gap_eV": 0.0, "band_gap_with_spin_orbit_eV": 0.0, "magnetic_order": "ferromagnetic", "kind_of_order_is_decided_in_this_method": false}, "notes_on_the_results": {"notes": ["It is a half-metal in HSE06: the minority spin has a gap of 5.44 eV, with the Fermi level about 1.2 eV above the gap's lower edge.", "In r²SCAN+U it is a half-metal too.", "The remaining notes are on the crystal's structure and ground state.", "The magnetic order is undecided, since the lowest states are too close to rank with confidence.", "The crystal comes out as a metal with its U, which suits insulators: a U favours moments, and an order of charges or orbitals that would open a gap can be missed."]}, "run_times": {"this_property": ["HSE06 single point with band energies, 2 runs (10 atoms, 108 k-points, bands at 10 k-points, spin-polarised): 68 to 87 s each on 16 vCPUs (Intel Xeon).", "PBEsol+U single point, 2 runs (10 atoms, 18 k-points, spin-polarised): 6 to 17 s each on 4 vCPUs.", "PBEsol+U search for the lowest filling of the orbitals (10 atoms, 18 k-points, spin-polarised, light settings): 11 s on 4 vCPUs (Intel Xeon).", "Together these used 44 vCPU-minutes."]}}